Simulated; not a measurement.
{"formula": "KH3F4", "space_group": "R-3c", "property": "orbital make-up of the electronic states", "method": {"name": "r²SCAN, with Löwdin's projections of the states", "program": "our DFT code", "known_error": "In our tests on 61 crystals, our DFT code and VASP agreed within 0.05 eV on a centre and 1 point on a share nine times in ten, but another choice of orbitals often changes a share by 10 to 60% of itself, and typically moves a centre by 0.1 eV, or by 0.3 for an early metal's d and 0.7 for a metal's p."}, "notes": ["Our DFT code projects the states on free atoms' orbitals, made orthogonal by Löwdin's method, and our own script averages over energy, so counts and shares are approximate.", "A shell's centre is the mean energy of the middle 80% of its filled states, over all its element's atoms, and its marks are the means around their 10% and 90% points. Its count includes its share of the bonds, so a formally empty shell has one too.", "What a shell has below the lowest energy that is counted, as in the 2s bands of N, O and F, is left out, so its count can be short.", "Energies are from the valence-band top, and states are counted down to −12 eV, or −17 for K 3p. A shell may have gaps between its marks, so its centre is a mean and needn't be a level. Weight in a distant band can pull a mark far out, and the centre too.", "The shares of the highest filled and the lowest empty state are means over any states that are degenerate with them. Those within 0.3 eV can differ, since a flatter band nearby can outweigh that state.", "The remaining notes are on the crystal's structure and ground state.", "The gap of a halide in r²SCAN is typically 25 to 35% too narrow, by our tests."], "caution": "Some of these results are doubtful; see the notes after them.", "structure": {"cell": {"a": 7.437, "c": 11.509}, "sites": [["K", "6b", 0, 0, 0], ["H", "18e", 0.1909, 0, 0.25], ["F", "6a", 0, 0, 0.25], ["F", "18e", 0.3226, 0, 0.25]], "relaxed_in": "r²SCAN", "starting_structure": "a measured one from the Crystallography Open Database"}, "values": {"filled_shells": {"K 3p": {"electrons_per_atom": 6.0, "centre_eV": -8.32, "lower_mark_eV": -8.4, "upper_mark_eV": -8.3}, "H 1s": {"electrons_per_atom": 0.3, "centre_eV": -4.54, "lower_mark_eV": -4.9, "upper_mark_eV": -3.6}, "F 2p": {"electrons_per_atom": 5.6, "centre_eV": -1.06, "lower_mark_eV": -4.5, "upper_mark_eV": -0.1}}, "shares_within_0.3_eV_of_the_valence_band_top_percent": {"F 2p": 99, "the rest": 1}, "shares_within_0.3_eV_of_the_conduction_band_bottom_percent": {"H 1s": 14, "F 2p": 2, "the rest": 84}, "shares_of_the_highest_filled_state_percent": {"F 2p": 100}, "shares_of_the_lowest_empty_state_percent": {"H 1s": 13, "F 2p": 1, "the rest": 85}}, "ground_state": {"method": "r²SCAN", "program": "our DFT code", "energy_above_hull_meV_per_atom": 0, "magnetic_order": "none"}, "notes_on_the_results": {"notes": ["The highest energy at which K 3p holds most of the states is −8.26 eV, and the next band begins 3.30 eV above that.", "The rest of the states lies in shells that aren't named, such as most elements' outer s, or in no orbital, as between the atoms. At the conduction-band bottom it is so large that the named shells are a poor description. Most metals' empty p shells aren't projected on, so their neighbours' counts and shares take in part of that weight."]}, "run_times": {"this_property": ["Our DFT code, r²SCAN single point with density of states (16 atoms, 5×5×5 k-mesh, 10×10×10 k-mesh for the density of states): 7 s on 16 vCPUs (AMD EPYC)."]}}